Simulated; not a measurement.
{"formula": "CsH2PO2", "space_group": "Pnma", "property": "refractive index and optical absorption", "method": {"name": "r²SCAN by independent particles, moved to HSE06's gap, without excitons, local fields, phonons or spin–orbit coupling", "program": "dft", "known_error": "In our tests on 54 crystals with direct gaps over 1.2 eV, it missed the refractive index measured below the gap by 3% on average, while Abbe numbers were about a quarter too high, and absorption near the edge was often only half the measured."}, "notes": ["The onsets share the error of HSE06's gap. In our tests on 19 crystals other than halides to which it gave over 6 eV, HSE06 missed the measured gap, mostly an edge of absorption, by 0.65 eV on average, and was usually too narrow.", "The remaining notes are on the crystal's structure and ground state.", "The gap in r²SCAN is typically 20 to 30% too narrow, by our tests."], "values": {"refractive_index_at_long_wavelengths": 1.54, "electronic_permittivity": 2.38, "refractive_index_at_589_nm": 1.56, "refractive_index_at_589_nm_by_polarisation": {"along a": 1.53, "along b": 1.58, "along c": 1.56}, "birefringence_at_long_wavelengths": 0.04, "birefringence_at_589_nm": 0.041, "abbe_number": 58, "onset_of_direct_absorption_at_1_per_μm_eV": 6.95, "onset_above_band_gap_eV": 0.2, "onset_of_direct_absorption_at_10_per_μm_eV": 7.35, "direct_absorption_at_589_nm_per_μm": 0, "efficiency_of_an_ideal_solar_cell_0.5_μm_thick_by_direct_absorption_percent": 0.0}, "structure": {"cell": {"a": 8.386, "b": 6.719, "c": 7.878}, "sites": [["Cs", "4c", 0.1317, 0.25, 0.1393], ["H", "4c", 0.2456, 0.25, 0.551], ["H", "4c", 0.4833, 0.25, 0.9424], ["P", "4c", 0.1167, 0.25, 0.6693], ["O", "8d", 0.1194, 0.057, 0.766]], "relaxed_in": "r²SCAN", "starting_structure": "a measured one from the Crystallography Open Database"}, "ground_state": {"method": "r²SCAN", "program": "dft", "energy_above_hull_meV_per_atom": 41, "magnetic_order": "none"}, "notes_on_the_results": {"notes": ["Every transition is moved up by 1.00 eV, which makes the least direct gap 6.84 eV, as in HSE06. The band gap in HSE06 is 6.75 eV, and without phonons nothing is absorbed between the two.", "The transition across r²SCAN's least direct gap, at Γ, is forbidden or nearly so: its Kane energy 2|p|²/m is under 0.01 eV. The first transition at that point whose mean Kane energy is 1 eV or more lies 0.48 eV higher.", "Some polarisation reaches 1 per μm at 6.88 eV, and at 7.23 eV all of them do, a spread of 0.35 eV. By axis, it is first reached at 6.88 eV along a, 7.13 eV along b and 7.23 eV along c.", "Up to 14 eV, the mean ε₂, smoothed, has peaks of 1.9 at 8.9 eV and 2.7 at 11.6 eV."]}, "run_times": {"this_property": ["HSE06 single point with band energies (24 atoms, 3×3×3 k-mesh, bands at 7 k-points): 24 s on 16 vCPUs (AMD EPYC).", "r²SCAN single point with independent-particle optics, 2 runs (24 atoms, 48 k-points): 18 s (1 k-point for the optics, 58 empty bands) and 9.5 min (94 empty bands) on 4 vCPUs (AMD EPYC).", "Together these used 46 vCPU-minutes."]}}